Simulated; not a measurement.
{"formula": "CuAgSn4", "space_group": "C2/c", "property": "relaxed structure and formation energy", "method": {"name": "r²SCAN", "program": "dft", "known_error": "On alloys and other crystals with few anions or none in our tests, it missed measured formation enthalpies by 0.05 eV per atom and volumes by 1.5% on average. Its competing phases and elements may have used any of our builds. Put on one zero, their energies agreed within 0.13 meV per atom in nine of ten, but about one magnetic run in fifty ended in another state."}, "notes": ["A learned potential took the relaxation's first steps, and DFT finished it. No distortion of lower symmetry was looked for, except any that an order of spins or orbitals brings, so the crystal may be unstable against one.", "The values with spin–orbit coupling rest on a further run, with no atom moved. All the others leave it out.", "The hull is built from a list of measured and predicted phases of these elements, in the same method. Most of those were relaxed by a learned potential and then loosely by DFT, which in a few left the potential's cell as it was.", "In our tests the cohesive energies of 22 transition metals missed by 0.4 eV per atom on average, and a compound carries its elements' errors in proportion.", "The states at the Fermi level are averaged over about 0.1 eV.", "A label such as Sn1 counts that element's sites, in the structure's order.", "The formation energy is relative to fcc Cu, fcc Ag and grey Sn.", "Our list of phases has no other structure of this formula, so none was compared.", "r²SCAN puts grey tin, the reference for Sn, about 0.1 eV per atom too far below white tin, the metal (against the real difference in Mehl et al., arXiv:2010.07168). So a metal's formation energy can be about 0.1 eV too high for each Sn atom, as our fit to measured intermetallics also finds, with a wide scatter. That changes its energy above the hull only where elemental Sn is a competing phase."], "caution": "Some of these results are doubtful; see the notes after them.", "structure": {"cell": {"a": 8.655, "b": 15.46, "c": 5.221, "beta": 125.11}, "sites": [["Cu", "4e", 0, 0.0084, 0.25], ["Ag", "4e", 0, 0.3006, 0.25], ["Sn", "8f", 0.1384, 0.152, 0.643], ["Sn", "8f", 0.1806, 0.4341, 0.7062]], "relaxed_in": "r²SCAN", "before_relaxation": {"source": "a calculated one from the Alexandria database", "space_group": "C2/c", "cell": {"a": 8.699, "b": 12.884, "c": 5.869, "beta": 118.45}, "sites": [["Cu", "4e", 0, 0.0113, 0.25], ["Ag", "4e", 0, 0.3614, 0.25], ["Sn", "8f", 0.123, 0.1738, 0.6049], ["Sn", "8f", 0.2063, 0.4325, 0.8084]]}}, "values": {"formation_energy_eV_per_atom": 0.165, "energy_above_hull_meV_per_atom": 165, "cohesive_energy_eV_per_atom": 3.14, "band_gap_eV": 0.0, "states_at_fermi_level_per_eV_per_atom": 0.39, "unenhanced_sommerfeld_coefficient_mJ_per_K2_per_mol_of_atoms": 0.92, "density_g_per_cm3": 7.51, "volume_Å3_per_atom": 23.81, "magnetic_order": "none", "formation_energy_with_spin_orbit_eV_per_atom": 0.169, "band_gap_with_spin_orbit_eV": 0.0, "states_at_fermi_level_with_spin_orbit_per_eV_per_atom": 0.38, "dimensions_of_bonding": 3, "is_polar": false, "nearest_neighbours_Å": {"Cu–Cu": 2.62, "Cu–Sn": 2.78, "Ag–Sn": 2.84}, "neighbours": {"Cu": "2 Cu at 2.62 Å and 8 Sn at 2.78 to 2.94 Å", "Ag": "6 Sn (2 at 2.84, 2 at 2.85 and 2 at 2.94 Å)", "Sn1": "2 Cu at 2.78 and 2.94 Å, 2 Ag at 2.85 and 2.94 Å and 4 Sn at 3.11 to 3.36 Å", "Sn2": "2 Cu at 2.79 and 2.83 Å, 1 Ag at 2.84 Å and 8 Sn at 3.11 to 3.61 Å"}, "shortest_distances_of_other_pairs_Å": {"Ag–Ag": 3.87}, "lowest_mixture_of_other_formulas": [{"formula": "Sn", "share_of_atoms": 0.667}, {"formula": "Ag", "share_of_atoms": 0.167}, {"formula": "Cu", "share_of_atoms": 0.167}], "energy_above_that_mixture_meV_per_atom": 165}, "notes_on_the_results": {"notes": ["The crystal's relaxation moved far from the starting structure.", "No lower state came from starting with parallel spins."]}, "run_times": {"relaxation_and_ground_state": ["The learned potential PET-MAD, first guess at the structure, which DFT may not use (12 atoms): 13 s on 4 vCPUs (AMD EPYC).", "r²SCAN single point, 2 runs (12 atoms): 23 s (128 k-points, light settings) and 40 s (36 k-points, spin-polarised) on 4 vCPUs (Intel Xeon).", "r²SCAN single point, 3 runs (12 atoms): from 12 s (320 k-points) to 25 s (128 k-points, spin-polarised, light settings) on 16 vCPUs, summing to 50 s.", "r²SCAN relaxation, 3 runs (12 atoms): from 24 s (147 k-points, 12 steps) to 37 s (320 k-points, 5 steps) on 16 vCPUs, summing to 91 s.", "r²SCAN single point with band energies (12 atoms, 200 k-points, bands at 250 k-points): 20 s on 16 vCPUs (Intel Xeon).", "r²SCAN single point with density of states (12 atoms, 72 k-points, 576-point k-mesh for the density of states): 19 s on 16 vCPUs (Intel Xeon).", "r²SCAN+SOC single point with density of states (12 atoms, 72 k-points, 576-point k-mesh for the density of states): 85 s on 16 vCPUs (Intel Xeon).", "Together these used 76 vCPU-minutes."]}}